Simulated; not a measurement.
{"formula": "La3Al3Si", "space_group": "Imm2", "property": "relaxed structure and formation energy", "method": {"name": "r²SCAN", "program": "dft", "known_error": "On alloys and other crystals with few anions or none in our tests, it missed measured formation enthalpies by 0.05 eV per atom and volumes by 1.5% on average. Its competing phases and elements may have used any of our builds. Put on one zero, their energies agreed within 0.13 meV per atom in nine of ten, but about one magnetic run in fifty ended in another state."}, "notes": ["A learned potential took the relaxation's first steps, and DFT finished it. No distortion of lower symmetry was looked for, except any that an order of spins or orbitals brings, so the crystal may be unstable against one.", "The hull is built from a list of measured and predicted phases of these elements, in the same method. Most of those were relaxed by a learned potential and then loosely by DFT, which in a few left the potential's cell as it was.", "The states at the Fermi level are averaged over about 0.1 eV.", "A label such as La1 counts that element's sites, in the structure's order.", "The formation energy is relative to double hcp La, fcc Al and diamond Si.", "Our list of phases has no other structure of this formula, so none was compared."], "caution": "Some of these results are doubtful; see the notes after them.", "values": {"formation_energy_eV_per_atom": -0.57, "energy_above_hull_meV_per_atom": 43, "cohesive_energy_eV_per_atom": 4.46, "band_gap_eV": 0.0, "states_at_fermi_level_per_eV_per_atom": 0.62, "unenhanced_sommerfeld_coefficient_mJ_per_K2_per_mol_of_atoms": 1.47, "density_g_per_cm3": 4.61, "volume_Å3_per_atom": 27.08, "magnetic_order": "ferromagnetic", "kind_of_order_is_decided_in_this_method": false, "net_moment_μB_per_formula_unit": 1.14, "dimensions_of_bonding": 3, "is_polar": true, "nearest_neighbours_Å": {"Al–Si": 2.47, "Al–Al": 2.57, "La–Si": 3.24, "La–Al": 3.26}, "neighbours": {"La1": "2 Si at 3.24 Å, 5 Al (4 at 3.26 and 1 at 3.51 Å) and 6 La (4 at 4.02 and 2 at 4.10 Å)", "La2": "7 Al (4 at 3.28, 2 at 3.31 and 1 at 3.45 Å) and 4 La at 4.02 Å", "La3": "4 Si at 3.34 Å and 8 Al (4 at 3.38, 2 at 3.43 and 2 at 3.53 Å)", "Al1": "2 Si at 2.55 Å (115° apart) and 7 La (4 at 3.26, 2 at 3.43 and 1 at 3.45 Å)", "Al2": "2 Al at 2.57 Å (113° apart) and 7 La (4 at 3.28, 1 at 3.51 and 2 at 3.53 Å)", "Al3": "1 Si at 2.47 Å, 2 Al at 2.57 Å and 6 La (2 at 3.31 and 4 at 3.38 Å)", "Si": "3 Al (1 at 2.47 and 2 at 2.55 Å) and 6 La (2 at 3.24 and 4 at 3.34 Å)"}, "lowest_mixture_of_other_formulas": [{"formula": "La2AlSi", "space_group": "Amm2", "share_of_atoms": 0.571, "formation_energy_eV_per_atom": -0.667, "structure_is_by_analogy": true}, {"formula": "LaAl2", "space_group": "Fd-3m", "share_of_atoms": 0.429, "formation_energy_eV_per_atom": -0.541, "structure_is_from": "the Materials Project"}], "energy_above_that_mixture_meV_per_atom": 43}, "structure": {"cell": {"a": 4.296, "b": 4.544, "c": 19.422}, "sites": [["La", "2a", 0, 0, 0], ["La", "2a", 0, 0, 0.3703], ["La", "2b", 0, 0.5, 0.6801], ["Al", "2a", 0, 0, 0.548], ["Al", "2a", 0, 0, 0.8192], ["Al", "2b", 0, 0.5, 0.2463], ["Si", "2b", 0, 0.5, 0.119]], "relaxed_in": "r²SCAN", "before_relaxation": {"source": "a calculated one from the Alexandria database", "space_group": "Imm2", "cell": {"a": 4.282, "b": 4.498, "c": 19.416}, "sites": [["La", "2a", 0, 0, 0], ["La", "2a", 0, 0, 0.3684], ["La", "2b", 0, 0.5, 0.6789], ["Al", "2a", 0, 0, 0.5464], ["Al", "2a", 0, 0, 0.8194], ["Al", "2b", 0, 0.5, 0.2456], ["Si", "2b", 0, 0.5, 0.1178]]}}, "notes_on_the_results": {"notes": ["The relaxed crystal is itself among the listed phases, one from Alexandria.", "The magnetic order is undecided, since the lowest states are too close to rank with confidence. DFT often gives a metal weak moments that the real one lacks, so this one's may not be real."]}, "run_times": {"relaxation_and_ground_state": ["The learned potential PET-MAD, first guess at the structure, which DFT may not use (7 atoms): 13 s on 4 vCPUs (Intel Xeon).", "r²SCAN single point, 9 runs: from 9 s (7 atoms, 160 k-points, light settings) to 61 s (14 atoms, 80 k-points, spin-polarised, light settings) on 4 vCPUs, summing to 6.1 min.", "r²SCAN single point, 9 runs (spin-polarised): from 14 s (14 atoms, 120 k-points, light settings) to 1.8 min (28 atoms, 60 k-points, light settings) on 16 vCPUs (AMD EPYC), summing to 5.0 min.", "r²SCAN relaxation (7 atoms, 200 k-points, spin-polarised, 6 steps): 27 s on 16 vCPUs (AMD EPYC).", "r²SCAN single point with band energies (7 atoms, 512 k-points, bands at 220 k-points, spin-polarised): 49 s on 16 vCPUs (AMD EPYC).", "Together these used 2.1 vCPU-hours."]}}